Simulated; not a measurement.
{"formula": "RuCuZnGa", "space_group": "F-43m", "property": "plasma frequency and Fermi velocity", "method": {"name": "r²SCAN", "program": "The DFT code and BoltzTraP2 26.3.1", "known_error": "In our tests on 28 metals, its plasma frequencies missed the measured ones by 13% in the median and were mostly too high, most of all in the magnets Fe and FeSn, at 1.7 and 2.6 times the measured."}, "notes": ["BoltzTraP2 interpolated the bands from 145 irreducible k-points. The sums over the Fermi surface are at 300 K, without spin–orbit coupling. The plasma frequency is Drude's, unscreened. All electrons are taken to have one mean free path λ, which isn't calculated. Correlations that make electrons heavier are left out."], "structure": {"cell": {"a": 5.935}, "sites": [["Ru", "4a", 0, 0, 0], ["Cu", "4b", 0.5, 0.5, 0.5], ["Zn", "4c", 0.25, 0.25, 0.25], ["Ga", "4d", 0.75, 0.75, 0.75]], "relaxed_in": "r²SCAN", "starting_structure": "a calculated one from the Open Quantum Materials Database"}, "values": {"plasma_frequency_eV": 6.21, "rms_fermi_velocity_1e5_m_per_s": 7.09, "resistivity_times_mean_free_path_1e-16_ohm_m2": 9.83}, "ground_state": {"method": "r²SCAN", "program": "dft", "energy_above_hull_meV_per_atom": 88, "magnetic_order": "none"}, "notes_on_the_results": {"notes": ["On their own k-mesh, these sums have 0.38 states per eV and atom at the Fermi level."]}, "run_times": {"this_property": ["r²SCAN single point with band energies, 3 runs (4 atoms, 1,024 k-points): from 10 s (bands at 56 k-points) to 21 s (bands at 320 k-points) on 4 vCPUs (Intel Xeon), summing to 44 s.", "BoltzTraP2, band interpolation and Boltzmann transport, 2 runs (4 atoms, 3 bands): 5 s (56 irreducible k-points) and 6 s (145 irreducible k-points) on 4 vCPUs (AMD EPYC).", "Together these used 3.7 vCPU-minutes."]}}